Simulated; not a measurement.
{"formula": "RbPaTe2Cl", "space_group": "P2_1/m", "property": "electric field gradients and quadrupole couplings", "method": {"name": "r²SCAN+rVV10", "program": "dft", "known_error": "In our tests on 74 crystals, none a known magnet or with a U, 83 quadrupole couplings lay typically 10% from the measured ones, but small ones can be far off, and in four salts with nearly degenerate d orbitals Fe's Mössbauer splittings were mostly 1.6 to 3 times too large."}, "notes": ["The gradients are for atoms at rest. Vzz is the tensor's principal value of largest size. A coupling is the size of eQVzz/h, for the isotope's tabulated quadrupole moment Q (Stone, IAEA, INDC(NDS)-0833, 2021). A site's number counts its element's sites in the structure's order.", "Spin–orbit coupling is left out, which can move the gradients at and beside Pa and Te. In our tests it moved some heavy elements' by next to nothing, and Bi's in Bi₂Se₃ by over half.", "The gradients are those of the magnetic state, whose order, uneven filling of the orbitals or slight distortion can give a site a gradient or an asymmetry that the structure's symmetry forbids. Where it makes a site's atoms differ, the largest is given. An NQR line leaves out the hyperfine field of that order, which would split it.", "The remaining notes are on the crystal's structure and ground state.", "Few compounds of Pa have been made, so a missing competing phase is likelier than usual.", "A partly filled 5f shell has several states in r²SCAN, and a calculation can end in one that is up to 0.1 eV per atom above the lowest, with another gap and another ranking of the magnetic orders.", "r²SCAN puts the filled 5f levels of protactinium too high and the empty ones too low, so the real gap may be much wider than r²SCAN's.", "With spin–orbit coupling a gap in r²SCAN+rVV10 is usually too narrow, so it needn't be nearer the real one than the gap without.", "r²SCAN+rVV10 can choose the wrong magnetic order, or give one to a crystal that really has none."], "caution": "Some of these results are doubtful; see the notes after them.", "structure": {"cell": {"a": 9.254, "b": 4.501, "c": 9.688, "beta": 106.24}, "sites": [["Rb", "2e", 0.2087, 0.25, 0.304], ["Pa", "2e", 0.3371, 0.25, 0.8132], ["Te", "2e", 0.6248, 0.25, 0.3832], ["Te", "2e", 0.6876, 0.25, 0.9672], ["Cl", "2e", 0.0431, 0.25, 0.7052]], "relaxed_in": "r²SCAN+rVV10", "starting_structure": "a calculated one from the Alexandria database"}, "values": {"sites": {"Rb": {"Vzz_1e21_V_per_m2": -1.84, "asymmetry": 0.56, "isotope": "87Rb", "quadrupole_coupling_size_MHz": 5.94, "highest_NQR_line_MHz": 3.12}, "Pa": {"Vzz_1e21_V_per_m2": null}, "Te1": {"Vzz_1e21_V_per_m2": -1.6, "asymmetry": 0.09}, "Te2": {"Vzz_1e21_V_per_m2": -1.52, "asymmetry": 0.37}, "Cl": {"Vzz_1e21_V_per_m2": 3.05, "asymmetry": 0.08, "Vzz_axis": "towards a neighbouring Pa", "isotope": "35Cl", "quadrupole_coupling_size_MHz": 6.02, "highest_NQR_line_MHz": 3.01}}}, "ground_state": {"method": "r²SCAN+rVV10", "program": "dft", "energy_above_hull_meV_per_atom": 23, "magnetic_order": "antiferromagnetic"}, "notes_on_the_results": {"notes": ["In 10²¹ V/m², Vzz comes out as −7.93 (asymmetry 0.93) at Pa. That isn't given as a value, since the f shell may be partly filled, and this calculation can't be relied on for which of its orbitals are filled.", "By Löwdin's projections, Cl's p orbital along the axis of Vzz holds 1.76 electrons, and the two across it 1.85 each on average. These counts move charge from anions to cations, so they compare only between sites with like neighbours, and to about 0.03 electron. In our tests an imbalance of under 0.2 electron followed the gradient poorly.", "Where the asymmetry is near 1, Vzz's sign and axis say little.", "The remaining notes are on the crystal's structure and ground state.", "The crystal's relaxation moved far from the starting structure.", "The ground state's moments on protactinium are the spins alone, without the orbital moments that spin–orbit coupling brings. The real moments on protactinium, and their order, may be quite different, or they may vanish."]}, "run_times": {"this_property": ["r²SCAN+rVV10 single point with electric field gradients (20 atoms, 48 k-points, spin-polarised): 6.7 min on 16 vCPUs (Intel Xeon).", "r²SCAN+rVV10 single point (20 atoms, 48 k-points, spin-polarised): 7.0 min on 16 vCPUs (Intel Xeon).", "Together these used 3.7 vCPU-hours."]}}